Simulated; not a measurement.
{"formula": "BaAl4O7", "space_group": "C2/c", "property": "electric field gradients and quadrupole couplings", "method": {"name": "r²SCAN", "program": "dft", "known_error": "In our tests on 74 crystals, 83 quadrupole couplings of various elements lay typically 10% from the measured ones, and within 25% four times in five, though small ones can be far off."}, "notes": ["The gradients are for atoms at rest. Vzz is the tensor's principal value of largest size. A coupling is the size of eQVzz/h, for the isotope's tabulated quadrupole moment Q (Stone, IAEA, INDC(NDS)-0833, 2021). A site's number counts its element's sites in the structure's order.", "The remaining notes are on the crystal's structure and ground state.", "The gap in r²SCAN is typically 20 to 30% too narrow, by our tests."], "structure": {"cell": {"a": 13.201, "b": 9.247, "c": 5.614, "beta": 104.46}, "sites": [["Ba", "4e", 0, 0.1977, 0.25], ["Al", "8f", 0.1239, 0.4351, 0.7849], ["Al", "8f", 0.1736, 0.085, 0.7943], ["O", "4e", 0, 0.4934, 0.25], ["O", "8f", 0.1246, 0.0287, 0.0413], ["O", "8f", 0.1336, 0.2582, 0.6976], ["O", "8f", 0.1878, 0.4488, 0.1092]], "relaxed_in": "r²SCAN", "starting_structure": "a guess, made by putting other elements into another crystal's structure, and relaxing or resizing it with learned potentials"}, "values": {"sites": {"Ba": {"Vzz_1e21_V_per_m2": 12.5, "asymmetry": 0.15, "isotope": "137Ba", "quadrupole_coupling_size_MHz": 71.6, "highest_NQR_line_MHz": 35.9}, "Al1": {"Vzz_1e21_V_per_m2": -2.44, "asymmetry": 0.31, "Vzz_axis": "at 30° to its shortest bond (to O)", "isotope": "27Al", "quadrupole_coupling_size_MHz": 8.64, "highest_NQR_line_MHz": 2.55}, "Al2": {"Vzz_1e21_V_per_m2": 1.68, "asymmetry": 0.66, "Vzz_axis": "at 88° to its shortest bond (to O)", "isotope": "27Al", "quadrupole_coupling_size_MHz": 5.96, "highest_NQR_line_MHz": 1.67}, "O1": {"Vzz_1e21_V_per_m2": -4.44, "asymmetry": 0.79, "isotope": "17O", "quadrupole_coupling_size_MHz": 2.75, "highest_NQR_line_MHz": 0.752}, "O2": {"Vzz_1e21_V_per_m2": 2.98, "asymmetry": 0.15, "isotope": "17O", "quadrupole_coupling_size_MHz": 1.84, "highest_NQR_line_MHz": 0.55}, "O3": {"Vzz_1e21_V_per_m2": 3.44, "asymmetry": 0.14, "isotope": "17O", "quadrupole_coupling_size_MHz": 2.13, "highest_NQR_line_MHz": 0.637}, "O4": {"Vzz_1e21_V_per_m2": -4.14, "asymmetry": 0.1, "isotope": "17O", "quadrupole_coupling_size_MHz": 2.57, "highest_NQR_line_MHz": 0.768}}}, "ground_state": {"method": "r²SCAN", "program": "dft", "energy_above_hull_meV_per_atom": 17, "magnetic_order": "none"}, "notes_on_the_results": {"notes": ["By Löwdin's projections, Al1's p orbital along the axis of Vzz holds 0.41 electrons, and the two across it 0.39 each on average; Al2's p orbital along the axis of Vzz holds 0.40 electrons, and the two across it 0.40 each on average. These counts move charge from anions to cations, so they compare only between sites with like neighbours, and to about 0.03 electron. In our tests an imbalance of under 0.2 electron followed the gradient poorly."]}, "run_times": {"this_property": ["r²SCAN single point with electric field gradients (24 atoms, 135 k-points): 8 s on 16 vCPUs (AMD EPYC).", "r²SCAN single point (24 atoms, 135 k-points): 11 s on 16 vCPUs (AMD EPYC).", "Together these used 5.1 vCPU-minutes."]}}